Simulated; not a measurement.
{"formula": "Ni2RhSi4", "space_group": "R-3m", "property": "relaxed structure and formation energy", "method": {"name": "r²SCAN", "program": "dft", "known_error": "On alloys and other crystals with few anions or none in our tests, it missed measured formation enthalpies by 0.05 eV per atom and volumes by 1.5% on average. Its competing phases and elements may have used any of our builds. Put on one zero, their energies agreed within 0.13 meV per atom in nine of ten, but about one magnetic run in fifty ended in another state."}, "notes": ["A learned potential took the relaxation's first steps, and DFT finished it. No distortion of lower symmetry was looked for, except any that an order of spins or orbitals brings, so the crystal may be unstable against one.", "The hull is built from a list of measured and predicted phases of these elements, in the same method. Most of those were relaxed by a learned potential and then loosely by DFT, which in a few left the potential's cell as it was.", "In our tests the cohesive energies of 22 transition metals missed by 0.4 eV per atom on average, and a compound carries its elements' errors in proportion.", "The states at the Fermi level are averaged over about 0.1 eV.", "A label such as Si1 counts that element's sites, in the structure's order.", "The formation energy is relative to ferromagnetic fcc Ni, fcc Rh and diamond Si.", "Our list of phases has no other structure of this formula, so none was compared."], "values": {"formation_energy_eV_per_atom": -0.453, "energy_above_hull_meV_per_atom": 75, "cohesive_energy_eV_per_atom": 5.23, "band_gap_eV": 0.0, "states_at_fermi_level_per_eV_per_atom": 0.29, "unenhanced_sommerfeld_coefficient_mJ_per_K2_per_mol_of_atoms": 0.68, "density_g_per_cm3": 5.91, "volume_Å3_per_atom": 13.35, "magnetic_order": "none", "dimensions_of_bonding": 3, "is_polar": false, "nearest_neighbours_Å": {"Ni–Si": 2.27, "Rh–Si": 2.49}, "neighbours": {"Ni": "7 Si (3 at 2.27, 1 at 2.31 and 3 at 2.40 Å) and 1 Rh at 2.53 Å", "Rh": "6 Si at 2.49 Å and 2 Ni at 2.53 Å", "Si1": "4 Ni (3 at 2.27 and 1 at 2.31 Å) and 3 Si at 2.53 Å", "Si2": "3 Ni at 2.40 Å and 3 Rh at 2.49 Å"}, "shortest_distances_of_other_pairs_Å": {"Ni–Ni": 3.62, "Rh–Rh": 3.62}, "lowest_mixture_of_other_formulas": [{"formula": "NiSi2", "space_group": "Fm-3m", "share_of_atoms": 0.429, "formation_energy_eV_per_atom": -0.351, "structure_is_from": "the Materials Project"}, {"formula": "NiSi", "space_group": "Pnma", "share_of_atoms": 0.286, "formation_energy_eV_per_atom": -0.475, "structure_is_from": "the Materials Project"}, {"formula": "RhSi", "space_group": "Pnma", "share_of_atoms": 0.286, "formation_energy_eV_per_atom": -0.846, "structure_is_from": "the Materials Project"}], "energy_above_that_mixture_meV_per_atom": 75}, "structure": {"cell": {"a": 3.616, "c": 24.767}, "sites": [["Ni", "6c", 0, 0, 0.1023], ["Rh", "3a", 0, 0, 0], ["Si", "6c", 0, 0, 0.1954], ["Si", "6c", 0, 0, 0.388]], "relaxed_in": "r²SCAN", "before_relaxation": {"source": "a calculated one from the Alexandria database", "space_group": "R-3m", "cell": {"a": 3.642, "c": 25.061}, "sites": [["Ni", "6c", 0, 0, 0.1021], ["Rh", "3a", 0, 0, 0], ["Si", "6c", 0, 0, 0.1953], ["Si", "6c", 0, 0, 0.3878]]}}, "notes_on_the_results": {"notes": ["No lower state came from starting with parallel or opposed spins."]}, "run_times": {"relaxation_and_ground_state": ["The learned potential PET-OMat, first guess at the structure, which DFT may not use (7 atoms): 10 s on 4 vCPUs (AMD EPYC).", "r²SCAN single point, 8 runs: from 9 s (7 atoms, 400 k-points, light settings) to 24 s (14 atoms, 200 k-points, spin-polarised, light settings) on 4 vCPUs (Intel Xeon), summing to 1.8 min.", "r²SCAN single point, 2 runs (14 atoms, spin-polarised, light settings): 6 s (200 k-points) and 7 s (216 k-points) on 16 vCPUs (AMD EPYC).", "r²SCAN relaxation (7 atoms, 400 k-points, 6 steps): 17 s on 4 vCPUs (Intel Xeon).", "r²SCAN relaxation (7 atoms, 968 k-points, 5 steps): 5 s on 16 vCPUs (AMD EPYC).", "r²SCAN single point with band energies (7 atoms, 578 k-points, bands at 267 k-points): 26 s on 4 vCPUs (Intel Xeon).", "Together these used 16 vCPU-minutes."]}}